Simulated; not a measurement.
{"material": "amorphous Ge₂₃In₆Se₇₁", "nominal_atomic_percent": {"Ge": 23.0, "In": 6.0, "Se": 71.0}, "how_its_cells_were_made": "A learned potential (a NEP) cooled 6 melts of about 100 atoms (starting temperature 1200 K) at 0.7 K/ps, under 0.3 GPa, and another, PET-MAD, annealed them. VASP, in r²SCAN+rVV10 without spin, then relaxed each glass's atoms and volume at 0 K. The melts were cooled under a load, which was chosen to bring six trial glasses near their measured densities. So fast a quench leaves more disorder than a real glass has, and the composition may really crystallise or unmix.", "cell": "Number 1 of 6. One cell's values scatter about the glass's.", "atoms_in_the_cell": {"Ge": 23, "In": 6, "Se": 71}, "structure": {"method": "A learned potential's quench, last relaxed in r²SCAN+rVV10 by our DFT code.", "cubic_cell_side_angstrom": 14.543, "positions_angstrom": {"Ge": [[3.94, 3.58, 12.07], [9.1, 11.18, 2.05], [10.17, 11.82, 10.01], [8.8, 4.23, 6.8], [2.63, 11.93, 4.71], [12.12, 3.89, 7.74], [8.81, 14.14, 4.23], [14.13, 12.83, 3.31], [3.42, 1.34, 9.37], [14.25, 7.65, 11.25], [5.22, 3.53, 6.62], [3.12, 8.46, 5.27], [12.86, 4.32, 1.06], [14.04, 1.34, 2.77], [3.36, 0.93, 6.22], [2.36, 13.39, 11.59], [0.56, 7.23, 7.51], [0.82, 10.44, 11.75], [1.43, 3.27, 0.26], [14.44, 9.96, 5.44], [7.18, 12.62, 0.13], [6.96, 1.56, 1.9], [5.56, 9.37, 13.43]], "In": [[7.36, 9.0, 10.22], [11.66, 4.86, 11.34], [6.55, 5.81, 13.03], [6.0, 7.61, 1.82], [6.86, 4.59, 9.73], [6.42, 6.88, 6.05]], "Se": [[10.17, 9.09, 1.71], [5.95, 11.31, 7.6], [4.43, 10.38, 4.73], [5.35, 1.31, 7.7], [6.56, 0.18, 3.81], [1.68, 2.14, 2.34], [9.54, 12.27, 14.54], [13.5, 9.77, 10.48], [11.34, 5.78, 8.9], [0.5, 6.12, 9.58], [1.83, 0.35, 7.91], [5.36, 3.36, 1.66], [6.73, 11.3, 2.02], [8.35, 13.36, 10.01], [4.95, 8.81, 11.22], [13.31, 8.78, 7.11], [1.73, 5.63, 0.34], [8.97, 0.06, 6.55], [5.9, 11.69, 12.93], [6.49, 11.91, 9.8], [3.92, 5.82, 12.69], [1.6, 11.76, 2.6], [3.26, 3.15, 5.36], [1.1, 8.4, 4.08], [2.45, 11.43, 10.33], [6.26, 3.11, 11.88], [10.01, 3.94, 13.22], [12.78, 11.04, 4.15], [0.17, 11.96, 13.49], [4.03, 8.82, 0.62], [2.73, 8.28, 7.59], [8.39, 2.87, 8.66], [8.79, 6.58, 7.03], [13.63, 13.22, 9.81], [13.36, 14.02, 1.41], [4.38, 0.02, 11.05], [14.5, 5.83, 1.9], [13.77, 2.86, 13.98], [12.79, 6.69, 12.76], [9.64, 11.92, 4.21], [10.8, 3.6, 5.76], [0.43, 0.19, 11.0], [11.97, 1.91, 8.99], [6.46, 0.33, 14.46], [13.13, 2.77, 10.85], [3.43, 14.12, 4.33], [1.56, 8.38, 12.58], [10.11, 0.51, 2.49], [6.87, 5.09, 1.13], [2.89, 1.97, 13.46], [11.09, 13.74, 7.07], [2.74, 3.47, 9.97], [10.75, 5.3, 0.43], [7.1, 9.2, 7.53], [9.67, 8.01, 3.75], [14.41, 3.69, 7.05], [7.52, 8.2, 14.14], [11.74, 13.12, 11.3], [9.08, 2.58, 2.14], [7.37, 8.51, 3.89], [8.11, 6.44, 10.96], [12.45, 3.05, 3.04], [2.32, 12.81, 13.89], [4.35, 6.63, 4.39], [7.05, 3.81, 5.15], [1.2, 11.63, 6.55], [14.21, 0.13, 4.82], [9.73, 9.74, 10.98], [4.99, 5.41, 8.05], [10.87, 11.5, 7.75], [0.3, 5.6, 5.76]]}}, "density": {"method": "The volume that VASP's r²SCAN+rVV10 gave after the learned potential's quench.", "known_error": "It was about 4% under the measured density in 32 chalcogenide glasses and films.", "g_per_cm3": 4.3}, "thermal_conductivity": {"method": "Calculated by the harmonic theory of Allen and Feldman, in r²SCAN+rVV10 without spin, by our plane-wave PAW DFT code. That relaxed the cell's atoms again at its volume, to 0.003 eV/Å, and found its force constants by perturbation theory, at 300 eV and Γ. They were interpolated to 4×4×4 wavevectors, with the long-ranged forces of the Born charges. A mode's diffusivity sums its couplings to the others by the heat flux, and we gave that sum's delta function a Gaussian's standard deviation of 0.39 meV, which is four spacings of the lower half of the modes. The modes have Bose–Einstein statistics, and the structure is frozen at every temperature. Anharmonicity, the long free paths of sound waves, any electrons' heat and a film's interfaces are left out.", "known_error": "It usually reads low, and it failed its check on changes. For about 35 chalcogenide glasses and films at room temperature, it gave a median of about 0.75 of the measured value, and 0.6 to 1.15 for eight in ten. Most bulk selenides read about 0.7, as did Ge₂Sb₂Te₅, the best-measured film, while one laboratory's films and two Te-rich glasses mostly read high. It followed the changes among bulk Ge–Ga–Se glasses, but among like tellurides it did worse than assuming none. Other temperatures are unchecked, and many such glasses soften or crystallise below 600 K.", "cautions": ["Some of these results are doubtful; see the notes after them."], "at_300_k_w_per_m_k": 0.14, "along_x_y_and_z_at_300_k_w_per_m_k": [0.124, 0.169, 0.126], "by_temperature_w_per_m_k": {"100 K": 0.125, "150 K": 0.133, "200 K": 0.137, "250 K": 0.138, "300 K": 0.14, "400 K": 0.141, "500 K": 0.141, "600 K": 0.141}, "notes_on_the_results": {"cautions": ["In this cell, some interpolated modes away from Γ are imaginary, and are left out."]}}, "dielectric_response": {"method": "Perturbation theory in r²SCAN+rVV10 by our DFT code, on one shifted k-point, with the ions' part from the harmonic modes at Γ. One soft mode can dominate that part in a cell.", "known_error": "These weren't checked against measurements, and defect levels in a quenched cell's gap can inflate them. In 99 chalcogenide cells the electronic constant was a median 6% above that of a method in VASP, and the static one 9%.", "electronic_dielectric_constant": 6.31, "static_dielectric_constant": 9.45, "mean_born_charges_e": {"Ge": 2.35, "In": 2.85, "Se": -1.0}}, "run_times": ["r²SCAN+rVV10 relaxation, perturbation theory with a field and Allen–Feldman sums in our DFT code (100 atoms): 1,104 s on 16 vCPUs (AMD EPYC)."]}